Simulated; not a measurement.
{"formula": "ZrMnAl", "space_group": "Amm2", "property": "plasma frequency and Fermi velocity", "method": {"name": "r²SCAN", "program": "The DFT code and BoltzTraP2 26.3.1", "known_error": "In our tests on 28 metals, its plasma frequencies missed the measured ones by 13% in the median and were mostly too high, most of all in the magnets Fe and FeSn, at 1.7 and 2.6 times the measured."}, "notes": ["BoltzTraP2 interpolated the bands from 455 irreducible k-points. The sums over the Fermi surface are at 300 K, without spin–orbit coupling. The plasma frequency is Drude's, unscreened. All electrons are taken to have one mean free path λ, which isn't calculated. Correlations that make electrons heavier are left out.", "These are the figures of the magnetic order that is given, and can change much with that order.", "The remaining notes are on the crystal's structure and ground state.", "r²SCAN can give a metal moments that are too large, or that the real one lacks, and can choose the wrong order.", "r²SCAN's large moments on Mn made several metals' volumes over 5% too large in our tests."], "caution": "The crystal's structure or ground state is in some doubt; see the notes after the results.", "values": {"plasma_frequency_eV": 2.09, "rms_fermi_velocity_1e5_m_per_s": 2.27, "resistivity_times_mean_free_path_1e-16_ohm_m2": 27.9, "lowest_plasma_frequency_eV": 1.77, "highest_plasma_frequency_eV": 2.28, "resistivity_times_mean_free_path_along_best_axis_1e-16_ohm_m2": 24.9, "resistivity_times_mean_free_path_along_worst_axis_1e-16_ohm_m2": 34.7, "spin_polarisation_of_current_percent": 35}, "structure": {"cell": {"a": 8.558, "b": 5.341, "c": 9.063}, "sites": [["Zr", "4c", 0.1825, 0, 0], ["Zr", "4c", 0.3153, 0, 0.3308], ["Mn", "2a", 0, 0, 0.4956], ["Mn", "2b", 0.5, 0, 0.8309], ["Mn", "4d", 0, 0.2424, 0.2547], ["Al", "4c", 0.244, 0, 0.6664], ["Al", "4e", 0.5, 0.2429, 0.0756]], "relaxed_in": "r²SCAN", "starting_structure": "a calculated one from the Materials Project"}, "ground_state": {"method": "r²SCAN", "program": "dft", "energy_above_hull_meV_per_atom": 31, "magnetic_order": "ferrimagnetic", "kind_of_order_is_decided_in_this_method": false}, "notes_on_the_results": {"notes": ["The plasma frequency is 2.28 eV along b, 2.18 along c and 1.77 along a, with a root mean square of 2.09.", "The resistivity times λ is 24.9 × 10⁻¹⁶ Ω m² along b, 25.9 along c and 34.7 along a, with a harmonic mean of 27.9.", "The mean plasma frequency is 1.72 eV for the majority spin and 1.19 eV for the minority spin, which add in squares. In these sums the two spins have 0.28 and 0.28 states per eV and atom, with root-mean-square velocities of 2.65 and 1.82 × 10⁵ m/s. With one relaxation time, the current's spin polarisation is 35%, in favour of the majority spin.", "The remaining notes are on the crystal's structure and ground state.", "The crystal lies 31 meV per atom above another structure of this formula, one from our own calculations in space group Cmcm.", "The magnetic order is undecided, since the lowest states are too close to rank with confidence.", "Against the structure on which the magnetic orders were first compared, the lowest one's relaxation strains the crystal by up to 1.0% and shifts atoms by up to 0.09 Å."]}, "run_times": {"this_property": ["r²SCAN single point with band energies, 5 runs (12 atoms, 500 k-points, spin-polarised): from 47 s (bands at 78 k-points) to 79 s (bands at 455 k-points) on 16 vCPUs (AMD EPYC), summing to 5.1 min.", "BoltzTraP2, band interpolation and Boltzmann transport, 3 runs (12 atoms, 14 bands): from 4 s (78 irreducible k-points) to 6 s (455 irreducible k-points) on 4 vCPUs (AMD EPYC), summing to 15 s.", "Together these used 82 vCPU-minutes."]}}